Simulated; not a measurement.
{"formula": "RuGe2", "space_group": "C2/m", "property": "electron–phonon coupling and superconductivity", "method": {"name": "An attempt at harmonic phonons and their coupling to the electrons by linear response in r²SCAN, without spin–orbit coupling, and then at the isotropic Eliashberg equations, with an assumed μ* of 0.13, the conventional value (arXiv:cond-mat/9604124), which we take at the phonons' root mean square energy", "program": "dft"}, "notes": ["The DFT code relaxed the crystal again in r²SCAN, where its volume is the same. Linear response gave its harmonic phonons and their coupling to the electrons, on a mesh that stands for a supercell 12 Å wide. The electrons' smearing of 0.4 eV, with which the phonons were calculated, can hide a weak charge-density wave. For the sums over the Fermi surface, the phonons and their coupling were interpolated onto a much denser mesh.", "With an eighth of the points on the mesh for the Fermi surface, λ comes out within 1%. The full mesh's density of states is within 3% of the converged one. The phonons' own mesh wasn't refined. At q = (0, 0, 0.5), q = (0.5, 0.5, 0) and q = (1, 0, −0.5) in the reciprocal axes of the cell that is given, where a distortion would double the primitive cell, the phonons are merely interpolated, so an instability there could be missed."], "caution": "Some of these results are doubtful; see the notes after them.", "values": {"electron_phonon_coupling_lambda": null, "superconducting_temperature_K": null}, "structure": {"cell": {"a": 8.999, "b": 3.091, "c": 7.681, "beta": 119.05}, "sites": [["Ru", "4i", 0.1529, 0, 0.2001], ["Ge", "4i", 0.1462, 0, 0.5361], ["Ge", "4i", 0.3974, 0, 0.1064]], "relaxed_in": "r²SCAN", "starting_structure": "a calculated one, made by putting other elements into a structure from the Materials Project or the Crystallography Open Database and relaxing it with the learned potential PET-OMat"}, "ground_state": {"method": "r²SCAN", "program": "dft", "energy_above_hull_meV_per_atom": 46, "magnetic_order": "none"}, "notes_on_the_results": {"notes": ["No value is given. It is a semimetal or a poor metal, with a plasma energy of 1.1 eV in r²SCAN, whose few carriers depend too much on the functional and the mesh.", "The run's numbers follow all the same. They may be far off.", "Coupling: λ = 0.21, with 0.16 states per eV per atom at r²SCAN's Fermi level. The phonons that couple have a logarithmic mean of 20.6 meV and a root mean square of 23.1 meV, so λ⟨ω²⟩ = 112 meV². That product goes inversely as the mass of the atoms that move, so it weighs light atoms most, and compares the strength of scattering only between crystals of like masses. The highest phonon is 41.0 meV.", "Phonons under 22.2 meV give half of λ. By wavevector, the 12% of the zone that couples most strongly gives half. The three lowest of the 18 branches give 20%. By the atoms that move, Ru gives 0.07 and Ge gives 0.14.", "Transition: the isotropic Eliashberg equations give none down to 0.1 K with an assumed repulsion of μ* = 0.13, or even 0.10.", "The coupling makes the electrons 1 + λ = 1.21 times as heavy, and with that their heat capacity over the temperature is γ = 1.34 mJ/(mol K²) per formula unit. The bands alone give a plasma energy of E = 1.1 eV and a Fermi speed of v = 0.22 × 10⁶ m/s, in the mean over directions. With no isotropic transition, no gap, penetration depth or coherence length is given.", "The remaining notes are on the crystal's structure and ground state.", "The ground state's bands, in r²SCAN, touch or overlap only slightly, and that functional can close a real gap."], "on_the_method": {"known_error": "In our tests on 39 superconductors it gave 0.3 to 5.5 times the measured transition temperature, and typically 1.3 times, on 20 its λ was typically 1.5 times the value inferred from experiment, and a few metals that hardly superconduct, or don't, got transitions of up to 12 K. Those runs had passed the checks that this one failed."}}, "run_times": {"this_property": ["r²SCAN single point, 2 runs (6 atoms): 4 s (108 k-points) and 30 s (1,080 k-points) on 4 vCPUs (Intel Xeon).", "r²SCAN relaxation (6 atoms, 432 k-points, 2 steps): 9 s on 4 vCPUs (AMD EPYC).", "r²SCAN DFPT electron–phonon coupling with its ground state, Boltzmann resistivity and Eliashberg equations (6 atoms, 648 k-points, 24-point q-mesh, 12,288-point fine k- and q-mesh): 27 min on 60 vCPUs (Intel Xeon).", "Together these used 27 vCPU-hours."]}}